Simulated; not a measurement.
{"formula": "C3H7N11O2", "space_group": "Cc", "property": "electric field gradients and quadrupole couplings", "method": {"name": "r²SCAN+rVV10", "program": "dft", "known_error": "In our tests on 74 crystals, 83 quadrupole couplings of various elements lay typically 10% from the measured ones, and within 25% four times in five, though small ones can be far off."}, "notes": ["The gradients are for atoms at rest. Vzz is the tensor's principal value of largest size. A coupling is the size of eQVzz/h, for the isotope's tabulated quadrupole moment Q (Stone, IAEA, INDC(NDS)-0833, 2021). A site's number counts its element's sites in the structure's order.", "Our tests had no ²H, and no ¹⁴N in a molecule. Where water or a CH₃, NH₃ or NH₄ group turns, a measured coupling is an average, and can be far smaller."], "caution": "Some of these results are doubtful; see the notes after them.", "values": {"sites": {"C1": {"Vzz_1e21_V_per_m2": 2.1, "asymmetry": 0.62}, "C2": {"Vzz_1e21_V_per_m2": 1.52, "asymmetry": 0.72}, "C3": {"Vzz_1e21_V_per_m2": 1.05, "asymmetry": 0.94}, "H1": {"Vzz_1e21_V_per_m2": 1.74, "asymmetry": 0.12, "isotope": "2H", "quadrupole_coupling_size_MHz": 0.121, "highest_NQR_line_MHz": 0.094}, "H2": {"Vzz_1e21_V_per_m2": 2.92, "asymmetry": 0.06, "isotope": "2H", "quadrupole_coupling_size_MHz": 0.202, "highest_NQR_line_MHz": 0.155}, "H3": {"Vzz_1e21_V_per_m2": 3.22, "asymmetry": 0.15, "isotope": "2H", "quadrupole_coupling_size_MHz": 0.223, "highest_NQR_line_MHz": 0.175}, "H4": {"Vzz_1e21_V_per_m2": 3.15, "asymmetry": 0.16, "isotope": "2H", "quadrupole_coupling_size_MHz": 0.217, "highest_NQR_line_MHz": 0.172}, "H5": {"Vzz_1e21_V_per_m2": 2.96, "asymmetry": 0.19, "isotope": "2H", "quadrupole_coupling_size_MHz": 0.204, "highest_NQR_line_MHz": 0.163}, "H6": {"Vzz_1e21_V_per_m2": 2.17, "asymmetry": 0.1, "isotope": "2H", "quadrupole_coupling_size_MHz": 0.15, "highest_NQR_line_MHz": 0.116}, "H7": {"Vzz_1e21_V_per_m2": 3.35, "asymmetry": 0.15, "isotope": "2H", "quadrupole_coupling_size_MHz": 0.231, "highest_NQR_line_MHz": 0.182}, "O1": {"Vzz_1e21_V_per_m2": 21.9, "asymmetry": 0.78, "isotope": "17O", "quadrupole_coupling_size_MHz": 13.5, "highest_NQR_line_MHz": 3.71}, "O2": {"Vzz_1e21_V_per_m2": 21.0, "asymmetry": 0.97, "isotope": "17O", "quadrupole_coupling_size_MHz": 13.0, "highest_NQR_line_MHz": 3.46}, "N1": {"Vzz_1e21_V_per_m2": 6.61, "asymmetry": 0.25, "Vzz_axis": "towards a neighbouring N", "isotope": "14N", "quadrupole_coupling_size_MHz": 3.26, "highest_NQR_line_MHz": 2.65}, "N2": {"Vzz_1e21_V_per_m2": 10.9, "asymmetry": 0.98, "isotope": "14N", "quadrupole_coupling_size_MHz": 5.41, "highest_NQR_line_MHz": 5.38}, "N3": {"Vzz_1e21_V_per_m2": -10.1, "asymmetry": 0.08, "Vzz_axis": "at 64° to its shortest bond (to N)", "isotope": "14N", "quadrupole_coupling_size_MHz": 5.0, "highest_NQR_line_MHz": 3.85}, "N4": {"Vzz_1e21_V_per_m2": 9.71, "asymmetry": 0.39, "Vzz_axis": "at 51° to its shortest bond (to C)", "isotope": "14N", "quadrupole_coupling_size_MHz": 4.8, "highest_NQR_line_MHz": 4.06}, "N5": {"Vzz_1e21_V_per_m2": -11.7, "asymmetry": 0.28, "Vzz_axis": "at 65° to its shortest bond (to N)", "isotope": "14N", "quadrupole_coupling_size_MHz": 5.79, "highest_NQR_line_MHz": 4.74}, "N6": {"Vzz_1e21_V_per_m2": -5.44, "asymmetry": 0.77, "Vzz_axis": "at 89° to its shortest bond (to C)", "isotope": "14N", "quadrupole_coupling_size_MHz": 2.69, "highest_NQR_line_MHz": 2.53}, "N7": {"Vzz_1e21_V_per_m2": 9.78, "asymmetry": 0.2, "Vzz_axis": "at 21° to its shortest bond (to N)", "isotope": "14N", "quadrupole_coupling_size_MHz": 4.84, "highest_NQR_line_MHz": 3.87}, "N8": {"Vzz_1e21_V_per_m2": -1.25, "asymmetry": 0.64, "Vzz_axis": "at 90° to its shortest bond (to O)", "isotope": "14N", "quadrupole_coupling_size_MHz": 0.618, "highest_NQR_line_MHz": 0.563}, "N9": {"Vzz_1e21_V_per_m2": -8.04, "asymmetry": 0.56, "Vzz_axis": "at 42° to its shortest bond (to C)", "isotope": "14N", "quadrupole_coupling_size_MHz": 3.97, "highest_NQR_line_MHz": 3.53}, "N10": {"Vzz_1e21_V_per_m2": -8.13, "asymmetry": 0.68, "Vzz_axis": "at 64° to its shortest bond (to N)", "isotope": "14N", "quadrupole_coupling_size_MHz": 4.02, "highest_NQR_line_MHz": 3.7}, "N11": {"Vzz_1e21_V_per_m2": -6.25, "asymmetry": 0.54, "Vzz_axis": "at 88° to the line to its nearest atom, an H", "isotope": "14N", "quadrupole_coupling_size_MHz": 3.09, "highest_NQR_line_MHz": 2.73}}}, "structure": {"cell": {"a": 14.128, "b": 3.52, "c": 17.716, "beta": 108.57}, "sites": [["C", "4a", 0, 0.0058, 0], ["C", "4a", 0.1926, 0.0602, 0.533], ["C", "4a", 0.2285, 0.2157, 0.149], ["H", "4a", 0.03, 0.0146, 0.7469], ["H", "4a", 0.0672, 0.3582, 0.693], ["H", "4a", 0.1126, 0.5068, 0.825], ["H", "4a", 0.3619, 0.4219, 0.9204], ["H", "4a", 0.3661, 0.3338, 0.5086], ["H", "4a", 0.4445, 0.1669, 0.19], ["H", "4a", 0.4931, 0.0254, 0.8197], ["O", "4a", 0.253, 0.3308, 0.8246], ["O", "4a", 0.3663, 0.394, 0.2842], ["N", "4a", 0.0194, 0.2976, 0.7247], ["N", "4a", 0.042, 0.432, 0.289], ["N", "4a", 0.0405, 0.1823, 0.4467], ["N", "4a", 0.0518, 0.1555, 0.0702], ["N", "4a", 0.1356, 0.2102, 0.4637], ["N", "4a", 0.1512, 0.1111, 0.0841], ["N", "4a", 0.205, 0.4058, 0.2068], ["N", "4a", 0.2783, 0.4875, 0.273], ["N", "4a", 0.2914, 0.0656, 0.5644], ["N", "4a", 0.314, 0.1036, 0.136], ["N", "4a", 0.4017, 0.477, 0.4752]], "relaxed_in": "r²SCAN+rVV10", "starting_structure": "a measured one from the Crystallography Open Database"}, "ground_state": {"method": "r²SCAN+rVV10", "program": "dft", "energy_above_hull_meV_per_atom": 422, "magnetic_order": "none"}, "notes_on_the_results": {"notes": ["By Löwdin's projections, N2's p orbital along the axis of Vzz holds 1.00 electrons, and the two across it 1.54 each on average; N3's p orbital along the axis of Vzz holds 1.56 electrons, and the two across it 1.07 each on average; N5's p orbital along the axis of Vzz holds 1.59 electrons, and the two across it 1.04 each on average. These counts move charge from anions to cations, so they compare only between sites with like neighbours, and to about 0.03 electron. In our tests such counts followed large changes of a gradient, but not always those of about 10%.", "Where the asymmetry is near 1, Vzz's sign and axis say little.", "The remaining notes are on the crystal's structure and ground state.", "Its volume ends 5% smaller than in the measured structure from which it began. The calculation leaves out thermal and zero-point expansion.", "In our tests on crystals of molecules, so narrow a gap in r²SCAN+rVV10 was typically 25 to 40% narrower than HSE06's, which may itself be too narrow."]}, "run_times": {"this_property": ["r²SCAN+rVV10 single point with electric field gradients (46 atoms, 108 k-points): 24 s on 16 vCPUs (AMD EPYC).", "r²SCAN+rVV10 single point (46 atoms, 108 k-points): 32 s on 16 vCPUs (AMD EPYC).", "Together these used 15 vCPU-minutes."]}}